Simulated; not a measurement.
{"formula": "Cu2GaAlO4", "space_group": "P-3m1", "property": "point defect", "of": {"defect": "Cu on Ga's site"}, "method": {"name": "r²SCAN supercell at one k-point, searched from several starting structures in PBEsol, corrected for its size, and set against HSE06's band edges", "program": "VASP 6.6.1, with our DFT code for the band edges and the permittivity, and pydefect 0.10.1 for the correction"}, "notes": ["Charges from 0 to −4 were calculated, in a supercell of 96 atoms whose images lie 10.1 Å apart. There, at one mean-value k-point, away from Γ, VASP relaxed 19 defect structures with PBEsol, and then, with r²SCAN, the best at each charge that the defect held. A relaxation stops, often at its first step in the second functional, once it is predicted to gain under 4 meV more in the first or 8 meV in the second, and that gain is counted. One that runs out of steps may have up to 50 meV left. The size correction (after Kumagai and Oba) uses a static permittivity of 6.8 to 10.7 by axis.", "Each charge's spin was chosen at a k-point that splits degenerate levels, and in PBEsol unless another came close there, so a higher one may be the true one. Only the nearest neighbours are listed, so longer bonds may be left out. HSE06 often makes so wide a gap too narrow, by a few tenths of an eV or, in the widest, by over 2 eV, so levels may lie further from one edge or both than is given, and one just inside the true gap may be missed. The edges' error also passes into the formation energies of charged states, and of those with a shallow or localised carrier.", "The remaining notes are on the crystal's structure and ground state.", "r²SCAN binds monovalent Cu in oxides too weakly against divalent Cu and the metal, by about 0.1 eV for each Cu atom in our test against measurement. So it makes Cu₂O unstable against CuO and Cu, though the real one is stable.", "r²SCAN puts Cu's and Ag's filled d levels too high, so such a compound's gap is typically 0.8 to 1.5 eV too narrow, and can close."], "caution": "Some of these results are doubtful; see the notes after them.", "values": {"host_band_gap_eV": 2.89, "stable_charges": null, "transition_levels": [{"charges": "0/-1", "above_valence_band_eV": null, "below_conduction_band_eV": null}], "formation_energy_with_fermi_level_at_valence_band_top_eV": {"0": null, "-1": 1.77, "-2": 4.66}, "formation_energy_with_fermi_level_in_mid_gap_eV": 0.33, "growth_for_these_energies": {"favours_the_defect": "most", "chemical_potentials_from_elements_at_0_K_eV": {"Cu": 0.0, "Ga": -2.95}, "in_equilibrium_with": ["the phases into which the crystal would decompose, in its place", "solid CuGaO₂ from the Materials Project", "solid CuO from the Materials Project"]}, "opposite_growth": {"chemical_potentials_from_elements_at_0_K_eV": {"Cu": 0.0, "Ga": -2.76}, "in_equilibrium_with": ["the phases into which the crystal would decompose, in its place", "elemental Cu", "solid CuGaO₂ from the Materials Project", "solid Ga₂O₃ from the Materials Project"], "adds_to_formation_energy_eV": 0.2}, "unpaired_electrons": {"0": 2, "-1": 1}}, "structure": {"cell": {"a": 2.905, "c": 11.375}, "sites": [["Cu", "2d", "1/3", "2/3", 0.2534], ["Ga", "1a", 0, 0, 0], ["Al", "1b", 0, 0, 0.5], ["O", "2d", "1/3", "2/3", 0.0905], ["O", "2d", "1/3", "2/3", 0.4167]], "relaxed_in": "r²SCAN", "starting_structure": "a calculated one from the Open Quantum Materials Database"}, "ground_state": {"method": "r²SCAN", "program": "our DFT code", "energy_above_hull_meV_per_atom": 10, "magnetic_order": "none"}, "notes_on_the_results": {"notes": ["Aligned by the mean electrostatic potential, HSE06's valence-band top lies 0.84 eV below r²SCAN's, and its conduction-band bottom 0.31 eV above r²SCAN's, whose gap is 1.74 eV with the supercell's settings. Unless it is said below, a deep level stays put while those edges move, so its depth changes by that edge's shift.", "At a charge of −1, with one unpaired electron and 64% of the atoms' spin on one Cu, it has 6 O at 1.99 to 2.16 Å, where Ga had 6 O at 1.97 Å. At a charge of 0, with two unpaired electrons and 41% of the atoms' spin on one Cu, it has 6 O at 2.00 Å, where Ga had 6 O at 1.97 Å.", "At a charge of −2 it or the atoms near it can rearrange, but the best such structure that was found seems to miss being stable by 0.00 eV (which isn't settled) where it comes nearest: it has 3 O at 1.94 Å, where Ga had 6 O at 1.97 Å (of which 3 O are now 2.87 Å away), and lies 1.2 Å off the site.", "These energies put the crystal 10 meV per atom above its competing phases of other formulas, which is within the functional's error, so it is taken as level with them, which narrows the chemical potentials' range or fixes them.", "The following capture's numbers are only for information, and aren't settled, since the energy of one of its two charges isn't. At a charge of 0 the defect can capture an electron from the conduction-band bottom, which frees 1.46 eV. The atoms then move, by 1.5 amu^½ Å in mass-weighted distance, and give 0.35 eV to phonons, so the emission peaks at 1.11 eV. Of that relaxation, 0.11 eV is the correction for the cell's size, mostly for the ions' polarisation beyond it. The motion and its forces are only those within the cell. By the forces that set off that motion, the phonons' mean energy is 59 meV. That makes the band 0.34 eV wide at half its height in the cold, and 0.38 eV at 300 K. The classical barrier to capture and the Huang–Rhys factor are too sensitive to the small forces that were left on the initial structure to be given. Any error in HSE06's gap passes into these energies. Stiff modes rule the phonons' mean energy, so a Huang–Rhys factor made from it would be a lower bound. This isn't the light of a transition within Cu's own d or f shells, which wasn't calculated. In our tests in GaN, this method's emission peaks were 0.15 to 0.9 eV too low.", "Where Cu has a partly filled d or f shell, its levels are less sure, since r²SCAN misplaces such a shell. No run was made at a positive charge, since the search stops where PBEsol shows no level of the defect's own for more holes, so such a state isn't ruled out.", "This method gives each carrier all of its band edge's move from r²SCAN to HSE06, or none of it, though a carrier may really take a part. Carriers that several atoms near the defect share are given none, which may leave the calculated state too low at a charge of 0. So the energy at a charge of 0 turns on that, and isn't settled. That leaves the list of stable charges and the level (0/−1) unsettled.", "These numbers aren't settled, and are only for information. The charges that came out stable are 0 and −1. With the Fermi level at the valence-band top, the formation energy came out at 0.35 eV at a charge of 0. Counted from the valence-band top, the runs put the level (0/−1) at 1.42 eV.", "O₂ is taken as no richer than at 1000 K and 1 bar, and all else is at 0 K. With the Fermi level less than 1.12 eV below the conduction-band bottom its energy is below zero, so it would form until it had pushed the Fermi level back."], "on_the_method": {"known_error": "This sort of defect wasn't checked systematically, but donors' levels deeper than 0.1 eV were 0.4 eV from measured ones on average, and anion vacancies' 0.6 eV; formation energies were 0.5 eV off for Schottky and Frenkel pairs, nearly all in halides, and a like calculation of neutral oxygen vacancies was 0.8 eV off."}}, "run_times": {"this_property": ["Our DFT code, r²SCAN single point (8 atoms, 128 k-points): 5 s on 4 vCPUs (AMD EPYC).", "Our DFT code, HSE06 single point with band energies (8 atoms, 128 k-points, bands at 3 k-points): 24 s on 16 vCPUs (AMD EPYC).", "Our DFT code, r²SCAN single point with band energies (8 atoms, 300 k-points, bands at 4 k-points): 7 s on 4 vCPUs (AMD EPYC).", "Our DFT code, r²SCAN DFPT Γ-point phonons, permittivity and Born charges with their ground state (8 atoms, 225 k-points, further k-points of its own for the field's response): 20 s on 16 vCPUs (AMD EPYC).", "pydefect, finite-size charge corrections, 18 runs: 2 to 3 s each on 4 vCPUs (AMD EPYC), summing to 48 s.", "Its runs, timed or not, include those on the perfect crystal, and any on an element, but not those behind its hull of competing phases."]}}